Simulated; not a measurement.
{"formula": "LaAl3Ge2", "space_group": "P6_3/mmc", "property": "plasma frequency and Fermi velocity", "method": {"name": "r²SCAN", "program": "The DFT code and BoltzTraP2 26.3.1", "known_error": "In our tests on 28 metals, its plasma frequencies missed the measured ones by 13% in the median and were mostly too high, most of all in the magnets Fe and FeSn, at 1.7 and 2.6 times the measured."}, "notes": ["BoltzTraP2 interpolated the bands from 1232 irreducible k-points. The sums over the Fermi surface are at 300 K, without spin–orbit coupling. The plasma frequency is Drude's, unscreened. All electrons are taken to have one mean free path λ, which isn't calculated. Correlations that make electrons heavier are left out."], "structure": {"cell": {"a": 4.556, "c": 13.386}, "sites": [["La", "2b", 0, 0, 0.25], ["Al", "2a", 0, 0, 0], ["Al", "4f", "1/3", "2/3", 0.0879], ["Ge", "4f", "1/3", "2/3", 0.6063]], "relaxed_in": "r²SCAN", "starting_structure": "a calculated one from the Alexandria database"}, "values": {"plasma_frequency_eV": 5.51, "rms_fermi_velocity_1e5_m_per_s": 7.86, "resistivity_times_mean_free_path_1e-16_ohm_m2": 13.6, "lowest_plasma_frequency_eV": 4.19, "highest_plasma_frequency_eV": 6.07, "resistivity_times_mean_free_path_along_best_axis_1e-16_ohm_m2": 11.5, "resistivity_times_mean_free_path_along_worst_axis_1e-16_ohm_m2": 21.0}, "ground_state": {"method": "r²SCAN", "program": "dft", "energy_above_hull_meV_per_atom": 112, "magnetic_order": "none"}, "notes_on_the_results": {"notes": ["The plasma frequency is 6.07 eV in the ab plane and 4.19 along c, with a root mean square of 5.51. On their own k-mesh, these sums have 0.38 states per eV and atom at the Fermi level.", "The resistivity times λ is 11.5 × 10⁻¹⁶ Ω m² in the ab plane and 21.0 along c, with a harmonic mean of 13.6."]}, "run_times": {"this_property": ["r²SCAN single point with band energies (12 atoms, 243 k-points, bands at 42 k-points): 15 s on 4 vCPUs (AMD EPYC).", "r²SCAN single point with band energies, 8 runs (12 atoms, 243 k-points): from 7 s (bands at 81 k-points) to 28 s (bands at 1,232 k-points) on 16 vCPUs (AMD EPYC), summing to 2.0 min.", "BoltzTraP2, band interpolation and Boltzmann transport, 5 runs (12 atoms, 11 bands): from 10 s (42 irreducible k-points) to 21 s (1,232 irreducible k-points) on 4 vCPUs, summing to 65 s.", "Together these used 37 vCPU-minutes."]}}